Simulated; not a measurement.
{"series": "The ions of RhMe₂₋ₙClₙ, in the gas", "what_changes": "the number of Me ligands that Cl replaces, n", "about": "These values are gathered from the members' own records, and the series may have further members that aren't given here. A pair of members is compared in the methods that have both. The methods disagree on it if two put it in opposite orders, each by more than any stated margin, and it's otherwise too close to tell if one is within that margin. Signs are counted likewise. A percentage is null where the mean size is within the margin. Agreement between methods doesn't show that they're right.", "quantities": [{"quantity": "the vertical ionisation energy, in eV", "methods_and_checks": ["Single points in PySCF, in a triple-zeta basis with diffuse functions (quadruple zeta for CCSD(T)), on ωB97X-D3(BJ) structures, with a shared spin–orbit shift and, unless the value is vertical, zero-point energy. A member may never have been made. The check that follows covers only the members that are marked as within it. On 24 measured vertical ionisation energies of transition metals' compounds (d⁰ and d¹⁰ halides and oxides, metallocenes and two carbonyls), ωB97M-V is off by a mean of 0.22 eV (2.3%), which passes the limit of 5% that was set beforehand, as do its trends."], "members": [{"member": "RhMe2", "ωB97M-V": 8.08, "PBE0-D3(BJ)": 7.98, "r²SCAN-D4": 7.93, "B2GP-PLYP-D3(BJ)": 8.07, "CCSD(T)": 8.07}, {"member": "RhMeCl", "ωB97M-V": 8.9, "PBE0-D3(BJ)": 8.74, "r²SCAN-D4": 8.57, "B2GP-PLYP-D3(BJ)": 8.94, "CCSD(T)": 8.84}, {"member": "RhCl2", "ωB97M-V": 10.41, "PBE0-D3(BJ)": 10.0, "r²SCAN-D4": 9.66, "B2GP-PLYP-D3(BJ)": 9.89, "CCSD(T)": 10.14}], "agreement": {"margin": 0.05, "all methods": {"on_each_member's_sign": {"agree": 3, "disagree": 0}, "on_each_pair's_order": {"agree": 3, "disagree": 0}}, "PBE0-D3(BJ) against ωB97M-V": {"on_each_member's_sign": {"agree": 3, "disagree": 0}, "on_each_pair's_order": {"agree": 3, "disagree": 0}, "mean_difference": -0.223, "mean_absolute_difference_as_percent_of_the_mean_size": 2.4, "mean_absolute_difference_in_changes_between_members_as_percent_of_their_mean_size": 13.3}, "r²SCAN-D4 against ωB97M-V": {"on_each_member's_sign": {"agree": 3, "disagree": 0}, "on_each_pair's_order": {"agree": 3, "disagree": 0}, "mean_difference": -0.41, "mean_absolute_difference_as_percent_of_the_mean_size": 4.5, "mean_absolute_difference_in_changes_between_members_as_percent_of_their_mean_size": 25.8}, "B2GP-PLYP-D3(BJ) against ωB97M-V": {"on_each_member's_sign": {"agree": 3, "disagree": 0}, "on_each_pair's_order": {"agree": 3, "disagree": 0}, "mean_difference": -0.163, "mean_absolute_difference_as_percent_of_the_mean_size": 2.1, "mean_absolute_difference_in_changes_between_members_as_percent_of_their_mean_size": 24.0}, "CCSD(T) against ωB97M-V": {"on_each_member's_sign": {"agree": 3, "disagree": 0}, "on_each_pair's_order": {"agree": 3, "disagree": 0}, "mean_difference": -0.113, "mean_absolute_difference_as_percent_of_the_mean_size": 1.2, "mean_absolute_difference_in_changes_between_members_as_percent_of_their_mean_size": 11.2}}}, {"quantity": "the adiabatic ionisation energy, in eV", "methods_and_checks": ["Single points in PySCF, in a triple-zeta basis with diffuse functions (quadruple zeta for CCSD(T)), on ωB97X-D3(BJ) structures, with a shared spin–orbit shift and, unless the value is vertical, zero-point energy. A member may never have been made. Each ion has the lowest form that any start reached. Other isomers weren't searched for, and may lie lower. The check that follows covers only the members that are marked as within it. On 23 measured adiabatic ionisation energies of transition metals' compounds (small oxides, carbonyls, Cp compounds and three monofluorides), ωB97M-V is off by a mean of 0.22 eV (2.9%), which passes the limit of 5% that was set beforehand, as do its trends."], "members": [{"member": "RhMe2", "note": "The methods disagree on the spin of RhMe2⁺: the singlet is lower in ωB97M-V, by up to 0.06 eV. The relaxed RhMe2⁺ is taken as the triplet in every method.", "ωB97M-V": 8.02, "PBE0-D3(BJ)": 7.9, "r²SCAN-D4": 7.83, "B2GP-PLYP-D3(BJ)": 7.97, "CCSD(T)": 7.98}, {"member": "RhMeCl", "ωB97M-V": 8.78, "PBE0-D3(BJ)": 8.62, "r²SCAN-D4": 8.48, "B2GP-PLYP-D3(BJ)": 8.76, "CCSD(T)": 8.71}, {"member": "RhCl2", "note": "The methods disagree on the spin of RhCl2⁺: the triplet is lower in ωB97M-V, by up to 0.05 eV. The relaxed RhCl2⁺ is taken as the quintet in every method.", "ωB97M-V": 10.34, "PBE0-D3(BJ)": 10.0, "r²SCAN-D4": 9.68, "B2GP-PLYP-D3(BJ)": 9.91, "CCSD(T)": 10.12}], "agreement": {"margin": 0.05, "all methods": {"on_each_member's_sign": {"agree": 3, "disagree": 0}, "on_each_pair's_order": {"agree": 3, "disagree": 0}}, "PBE0-D3(BJ) against ωB97M-V": {"on_each_member's_sign": {"agree": 3, "disagree": 0}, "on_each_pair's_order": {"agree": 3, "disagree": 0}, "mean_difference": -0.207, "mean_absolute_difference_as_percent_of_the_mean_size": 2.3, "mean_absolute_difference_in_changes_between_members_as_percent_of_their_mean_size": 9.5}, "r²SCAN-D4 against ωB97M-V": {"on_each_member's_sign": {"agree": 3, "disagree": 0}, "on_each_pair's_order": {"agree": 3, "disagree": 0}, "mean_difference": -0.383, "mean_absolute_difference_as_percent_of_the_mean_size": 4.2, "mean_absolute_difference_in_changes_between_members_as_percent_of_their_mean_size": 20.3}, "B2GP-PLYP-D3(BJ) against ωB97M-V": {"on_each_member's_sign": {"agree": 3, "disagree": 0}, "on_each_pair's_order": {"agree": 3, "disagree": 0}, "mean_difference": -0.167, "mean_absolute_difference_as_percent_of_the_mean_size": 1.8, "mean_absolute_difference_in_changes_between_members_as_percent_of_their_mean_size": 17.7}, "CCSD(T) against ωB97M-V": {"on_each_member's_sign": {"agree": 3, "disagree": 0}, "on_each_pair's_order": {"agree": 3, "disagree": 0}, "mean_difference": -0.11, "mean_absolute_difference_as_percent_of_the_mean_size": 1.2, "mean_absolute_difference_in_changes_between_members_as_percent_of_their_mean_size": 7.8}}}, {"quantity": "the adiabatic electron affinity, in eV", "methods_and_checks": ["Single points in PySCF, in a triple-zeta basis with diffuse functions (quadruple zeta for CCSD(T)), on ωB97X-D3(BJ) structures, with a shared spin–orbit shift and, unless the value is vertical, zero-point energy. A member may never have been made. Each ion has the lowest form that any start reached. Other isomers weren't searched for, and may lie lower. The check that follows covers only the members that are marked as within it. On 36 measured adiabatic electron affinities of transition metals' compounds (mostly oxides and carbonyls, with only two halides), ωB97M-V is off by a mean of 0.20 eV (9.8%), which passes the limit of 12% that was set beforehand, as do its trends."], "members": [{"member": "RhMe2", "ωB97M-V": 0.83, "PBE0-D3(BJ)": 0.82, "r²SCAN-D4": 0.97, "B2GP-PLYP-D3(BJ)": 1.08, "CCSD(T)": 1.09}, {"member": "RhMeCl", "ωB97M-V": 2.14, "PBE0-D3(BJ)": 2.03, "r²SCAN-D4": 2.04, "B2GP-PLYP-D3(BJ)": 2.09, "CCSD(T)": 2.18}, {"member": "RhCl2", "ωB97M-V": 3.38, "PBE0-D3(BJ)": 3.18, "r²SCAN-D4": 3.18, "B2GP-PLYP-D3(BJ)": 3.46, "CCSD(T)": 3.38}], "agreement": {"margin": 0.05, "all methods": {"on_each_member's_sign": {"agree": 3, "disagree": 0}, "on_each_pair's_order": {"agree": 3, "disagree": 0}}, "PBE0-D3(BJ) against ωB97M-V": {"on_each_member's_sign": {"agree": 3, "disagree": 0}, "on_each_pair's_order": {"agree": 3, "disagree": 0}, "mean_difference": -0.107, "mean_absolute_difference_as_percent_of_the_mean_size": 5.0, "mean_absolute_difference_in_changes_between_members_as_percent_of_their_mean_size": 7.5}, "r²SCAN-D4 against ωB97M-V": {"on_each_member's_sign": {"agree": 3, "disagree": 0}, "on_each_pair's_order": {"agree": 3, "disagree": 0}, "mean_difference": -0.0533, "mean_absolute_difference_as_percent_of_the_mean_size": 6.9, "mean_absolute_difference_in_changes_between_members_as_percent_of_their_mean_size": 13.3}, "B2GP-PLYP-D3(BJ) against ωB97M-V": {"on_each_member's_sign": {"agree": 3, "disagree": 0}, "on_each_pair's_order": {"agree": 3, "disagree": 0}, "mean_difference": 0.0933, "mean_absolute_difference_as_percent_of_the_mean_size": 6.0, "mean_absolute_difference_in_changes_between_members_as_percent_of_their_mean_size": 11.8}, "CCSD(T) against ωB97M-V": {"on_each_member's_sign": {"agree": 3, "disagree": 0}, "on_each_pair's_order": {"agree": 3, "disagree": 0}, "mean_difference": 0.1, "mean_absolute_difference_as_percent_of_the_mean_size": 4.7, "mean_absolute_difference_in_changes_between_members_as_percent_of_their_mean_size": 10.2}}}, {"quantity": "the peak of the total cross section for ionisation by electrons, in Å²", "methods_and_checks": ["The binary-encounter-Bethe (BEB) model, on PySCF's Hartree–Fock orbitals with its threshold moved to DFT's ionisation energy, or on G₀W₀'s levels from ωB97X-D3(BJ). Both have core potentials beyond Ne. On 1 measured peak cross section of a transition metal's compound, BEB on Hartree–Fock's levels is off by 0.30 Å² (2.0%), but that is too few to judge."], "members": [{"member": "RhMe2", "BEB on Hartree–Fock's levels": 12.4, "BEB on G₀W₀'s levels": 14.7}, {"member": "RhMeCl", "BEB on Hartree–Fock's levels": 12.0, "BEB on G₀W₀'s levels": 13.9}, {"member": "RhCl2", "BEB on Hartree–Fock's levels": 11.0, "BEB on G₀W₀'s levels": 12.5}], "agreement": {"BEB on G₀W₀'s levels against BEB on Hartree–Fock's levels": {"on_each_member's_sign": {"agree": 3, "disagree": 0}, "on_each_pair's_order": {"agree": 3, "disagree": 0}, "mean_difference": 1.9, "mean_absolute_difference_as_percent_of_the_mean_size": 16.1, "mean_absolute_difference_in_changes_between_members_as_percent_of_their_mean_size": 57.1}}}, {"quantity": "the mean static electronic polarisability, in Å³", "methods_and_checks": ["ωB97M-V without its VV10 term, in PySCF, with all electrons in x2c-TZVPPall and diffuse functions. The polarisability is the electronic part alone, from the dipole in small static fields. The check that follows covers only the members that are marked as within it. On 16 measured polarisabilities (of hydrides, halides, three metallocenes and OsO4), ωB97M-V is off by a mean of 0.31 Å³ (3.6%), which passes the limit of 6% that was set beforehand, as do its trends."], "members": [{"member": "RhMe2", "ωB97M-V": 10.1}, {"member": "RhMeCl", "ωB97M-V": 9.73}, {"member": "RhCl2", "ωB97M-V": 9.97}]}]}